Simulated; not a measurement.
{"formula": "Rb3Sb2Br9", "space_group": "P-3m1", "property": "the gap, split-off energies, and Rashba and valley splittings of an insulator", "method": {"name": "a study of the band edges with spin–orbit coupling, starting from the crystal as relaxed in r²SCAN+rVV10", "program": "dft", "settings": {"functional": "r2SCAN"}, "run_in": "r²SCAN with spin–orbit coupling", "as_run": ["The DFT code calculated the crystal again in r²SCAN with spin–orbit coupling, self-consistently and with no atom moved."], "in_general": "The DFT code finds the band edges self-consistently with spin–orbit coupling, on the ground state's structure. A Rashba or other linear coefficient is half the slope at which the spins' branches part, from where time reversal joins them. In r²SCAN, split-off energies lie typically 5% under the measurements in Carrier and Wei (arXiv:cond-mat/0403409). One giant Rashba splitting matches Sakano's photoemission (arXiv:1205.3005). The gaps are too narrow. The DFT code gives the levels and spins. Our own scripts take their differences and slopes, and take the crystal field out of a split-off energy by Hopfield's model."}, "notes": ["The DFT code calculated the crystal again in r²SCAN with spin–orbit coupling, self-consistently and with no atom moved.", "The crystal has an inversion, which with time reversal keeps every level twofold, so no band's spins are split."], "values": {"band_gap_with_spin–orbit_coupling_in_r²SCAN_in_eV": 1.87, "split-off_energy_of_the_valence_edge_in_r²SCAN_in_eV": null, "spin_splitting_at_the_valence_edge_in_r²SCAN_in_meV": 0, "linear_coefficient_of_the_valence_edge's_spin_splitting_in_r²SCAN_in_eV_Å": 0, "share_of_Rashba's_pattern_in_the_valence_edge's_spins_in_r²SCAN_in_%": 0, "share_of_the_valence_edge's_spins_on_one_axis_in_r²SCAN_in_%": null, "overall_share_of_the_valence_edge's_spins_on_one_axis_in_r²SCAN_in_%": null, "split-off_energy_of_the_conduction_edge_in_r²SCAN_in_eV": null, "spin_splitting_at_the_conduction_edge_in_r²SCAN_in_meV": 0, "linear_coefficient_of_the_conduction_edge's_spin_splitting_in_r²SCAN_in_eV_Å": 0, "share_of_Rashba's_pattern_in_the_conduction_edge's_spins_in_r²SCAN_in_%": 0, "share_of_the_conduction_edge's_spins_on_one_axis_in_r²SCAN_in_%": null, "overall_share_of_the_conduction_edge's_spins_on_one_axis_in_r²SCAN_in_%": null, "valley_splitting_of_the_valence_edge_in_r²SCAN_in_meV": 0}, "structure": {"cell": {"a": 7.736, "c": 9.597}, "sites": [["Rb", "1a", 0, 0, 0], ["Rb", "2d", "1/3", "2/3", 0.3329], ["Sb", "2d", "1/3", "2/3", 0.8072], ["Br", "3e", 0.5, 0, 0], ["Br", "6i", 0.1658, 0.8342, 0.6582]], "relaxed_in": "r²SCAN+rVV10", "starting_structure": "a calculated one from the Materials Project"}, "notes_on_the_results": {"notes": ["Band gap with the coupling: 1.87 eV, indirect, from a point near k = (0.08, 0, 0) to A, against 1.99 eV without it. At the valence edge's k-point the direct gap is only 82 meV wider. Here k is in the reciprocal axes of the conventional cell.", "Without the coupling, the conduction edge at Γ has three levels within 698 meV. With it, the second pair of levels there lies 694 meV higher than the first, and the third 912 meV higher. The closest fit to one threefold level has a split-off energy of 437 meV. That doesn't count as a value, since levels so far apart may be unrelated, and fit by chance.", "Without the coupling, the valence edge isn't a threefold level that lies clear of the other bands, so it gets no split-off energy."]}, "run_times": {"this_calculation": ["r²SCAN single point, 2 runs (14 atoms): 11 s (18 k-points) and 17 s (100 k-points) on 4 vCPUs (Intel Xeon).", "r²SCAN single point with band energies (14 atoms, 18 k-points, bands at 44 k-points): 6 s on 16 vCPUs (AMD EPYC).", "r²SCAN single point with band energies, 2 runs (14 atoms, 18 k-points): 15 s (bands at 12 k-points) and 17 s (bands at 16 k-points) on 4 vCPUs (Intel Xeon).", "r²SCAN+SOC single point with band energies (14 atoms, 18 k-points, with a search for the band edges over many further k-points): 10 s on 16 vCPUs (AMD EPYC).", "Together these used 8.3 vCPU-minutes."]}}